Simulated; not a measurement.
{"formula": "MgNiO2", "space_group": "R-3m", "property": "lattice thermal conductivity", "of": {"temperature_K": 600}, "method": {"name": "the phonons' Boltzmann equation with three-phonon, four-phonon and isotope scattering but none by spins, and wave-like tunnelling between branches, on forces from r²SCAN+U", "program": "The DFT code, phono3py 4.13 and FourPhonon 1.3, with our own scripts for the force constants", "known_error": "In our test of r²SCAN near 300 K on 44 crystals that are bonded in three dimensions, it lay typically 13% above single crystals' measured values and 50% above polycrystals', and one in ten was off by a factor of 2. None of those was a metal or a magnet, or held hydrogen."}, "notes": ["The conductivity is a mean over directions, for the perfect lattice as it is at 0 K, whether or not that survives to this temperature.", "The force constants were fitted to the forces in 78 randomly displaced supercells, with Born charges found by perturbation theory with PBEsol+U, on the crystal as relaxed in that, with a U of 6.2 eV on Ni.", "The forces are those of the antiferromagnetic state that was calculated, at 0 K. Heat that the spins carry is left out, and so is their scattering of phonons. That scattering would lower the lattice's part, above all where the spins are disordered. In our test at 300 K, MnF₂, MnO and MnTe, and NiO and Fe₂O₃ with a U, came out at 0.7 to 1.4 times their measured conductivities, but Cr₂O₃ at 3.4 times.", "The strongest bonds set the cubic forces' share, which says little of a loosely held atom.", "The carriers' medians are weighted by the heat that each mode carries, and that of the free path needn't be the product of the other two. These medians follow whichever modes still carry the heat, so more scattering can raise them.", "Branches are counted from the lowest at each wavevector.", "The phonons' mesh has 3,249 wavevectors, and a listed mode's share of the heat is that of all its equivalent wavevectors together. The modes nearest Γ also stand for the longer waves that the mesh misses, so their shares, and those of the lowest frequencies, depend on the mesh.", "Tunnelling between branches is in the conductivity, and is left out of the shares of the heat and of the medians.", "The crystal is taken as perfectly ordered, and any mixing of its elements on one kind of site, as in a solid solution, would usually lower the conductivity, and greatly if their masses differ widely.", "The heat capacity and the diffusivity too are the vibrations' alone.", "Wavevectors q are in the reciprocal axes of the conventional cell.", "The remaining notes are on the crystal's structure and ground state.", "In our tests on oxides of divalent Mn or Ni, the gap in r²SCAN with a U was mostly too narrow, by up to 1.8 eV.", "r²SCAN+U can choose the wrong magnetic order, or give one to a crystal that really has none."], "values": {"conductivity_W_per_m_K": 11, "conductivity_by_axis_W_per_m_K": {"a": 12, "b": 12, "c": 9.6}, "isotopically_pure_conductivity_W_per_m_K": 12, "conductivity_in_100_nm_grains_W_per_m_K": 8.3, "conductivity_by_axis_within_one_100_nm_grain_W_per_m_K": {"a": 9.3, "b": 9.3, "c": 6.2}, "frequency_below_which_heat_is_carried_in_100_nm_grains_cm-1": {"50%": 178, "90%": 392}, "percent_of_heat_by_the_lowest_three_branches_in_100_nm_grains": 64, "lattice_thermal_diffusivity_mm2_per_s": 2.7, "isochoric_heat_capacity_MJ_per_m3_K": 4.19, "heat_carriers": {"median_free_path_nm": 14, "median_speed_km_per_s": 4.4, "median_lifetime_ps": 2.9, "percent_of_heat_capacity_that_carries_half_the_heat": 1.4}, "frequency_below_which_heat_is_carried_cm-1": {"50%": 130, "90%": 365}, "percent_of_heat_by_frequency_cm-1": {"0 to 50": 9, "50 to 100": 31, "100 to 150": 16, "150 to 200": 11, "200 to 250": 6, "250 to 300": 8, "300 to 350": 7, "350 to 400": 5, "400 to 450": 4, "over 450": 3}, "percent_of_heat_by_branch": {"1": 17, "2": 32, "3": 24, "4": 7, "5": 9, "6": 3, "7 to 12": 8}, "modes_that_carry_the_most_heat": [{"branch": 3, "at": "q = (1/19, 0, 0)", "equivalent_wavevectors": 6, "frequency_cm-1": 56, "speed_km_per_s": 8.1, "lifetime_ps": 22, "percent_of_heat": 4.6}, {"branch": 2, "at": "q = (0, 1/19, 1/3)", "equivalent_wavevectors": 6, "frequency_cm-1": 50, "speed_km_per_s": 4.8, "lifetime_ps": 55, "percent_of_heat": 3.9}, {"branch": 3, "at": "q = (0, 0, 1/3)", "equivalent_wavevectors": 2, "frequency_cm-1": 62, "speed_km_per_s": 8.0, "lifetime_ps": 43, "percent_of_heat": 3.8}, {"branch": 2, "at": "q = (1/19, 1/19, 0)", "equivalent_wavevectors": 6, "frequency_cm-1": 58, "speed_km_per_s": 4.8, "lifetime_ps": 52, "percent_of_heat": 3.1}, {"branch": 2, "at": "q = (1/19, 0, 1/3)", "equivalent_wavevectors": 6, "frequency_cm-1": 50, "speed_km_per_s": 4.8, "lifetime_ps": 41, "percent_of_heat": 2.9}, {"branch": 3, "at": "q = (0, 1/19, 1/3)", "equivalent_wavevectors": 6, "frequency_cm-1": 83, "speed_km_per_s": 7.8, "lifetime_ps": 9.4, "percent_of_heat": 1.8}, {"branch": 2, "at": "q = (1/19, 0, 0)", "equivalent_wavevectors": 6, "frequency_cm-1": 33, "speed_km_per_s": 4.8, "lifetime_ps": 23, "percent_of_heat": 1.7}, {"branch": 1, "at": "q = (1/19, 0, 1/3)", "equivalent_wavevectors": 6, "frequency_cm-1": 49, "speed_km_per_s": 4.7, "lifetime_ps": 24, "percent_of_heat": 1.7}], "heat_capacity_weighted_anharmonic_linewidth_percent_of_frequency": 2.7, "cubic_forces_at_classical_thermal_displacements_percent_of_harmonic": 23, "four_phonon_percent_of_heat_carrying_phonons_scattering": 13, "tunnelling_percent_of_conductivity": 4}, "structure": {"cell": {"a": 2.976, "c": 14.412}, "sites": [["Mg", "3a", 0, 0, 0], ["Ni", "3b", 0, 0, 0.5], ["O", "6c", 0, 0, 0.251]], "relaxed_in": "r²SCAN+U (U = 2.4 eV on Ni)", "starting_structure": "a calculated one from the Open Quantum Materials Database"}, "ground_state": {"method": "r²SCAN+U", "program": "dft", "energy_above_hull_meV_per_atom": 10, "magnetic_order": "antiferromagnetic"}, "notes_on_the_results": {"notes": ["The conductivity would be 17% higher without four-phonon scattering, and unchanged in the relaxation-time approximation.", "Our own correction for the longest sound waves, which phono3py's mesh samples poorly, gives 10% of the conductivity.", "The grains' walls are taken to scatter every phonon. The conductivity in grains includes 0.44 W/(m K) of tunnelling, which was calculated again with the walls' scattering added to the modes' widths. The values by axis within one grain include tunnelling.", "Tunnelling isn't calculated again for the mean values without four-phonon scattering and with one isotope of each element, but is held at 0.44 W/(m K).", "By the fitted force constants, the lowest optical mode at Γ is 241 cm⁻¹, moving the atoms mostly perpendicular to c, with 52% of its kinetic energy on Mg and 42% on Ni; and the lowest mode of the waves that double the cell, at q = (0, 0, 3/2), is 138 cm⁻¹, moving the atoms mostly perpendicular to c, with 87% of its kinetic energy on Ni and 13% on O. A mode can be low because its atoms are heavy, so these shares needn't show which atom is held most loosely.", "A separate calculation of its harmonic spectrum, by frozen waves, found no imaginary mode at its own wavevectors."]}, "run_times": {"this_property": ["Drawing of randomly displaced supercells: 1 s on 4 vCPUs (AMD EPYC).", "r²SCAN+U single point, 46 runs (spin-polarised): from 11 s (24 atoms, 32 k-points) to 34 s (40 atoms, 12 k-points) on 16 vCPUs (AMD EPYC), summing to 13 min.", "r²SCAN+U single point, 36 runs (spin-polarised): from 15 s (32 atoms, 2×2×2 k-mesh) to 36 s (32 atoms, 15 k-points) on 4 vCPUs (AMD EPYC), summing to 14 min.", "PBEsol+U single point, 2 runs (8 atoms, spin-polarised): 7 s (128 k-points) and 9 s (675 k-points) on 4 vCPUs (AMD EPYC).", "PBEsol+U relaxation (8 atoms, 128 k-points, spin-polarised, 6 steps): 9 s on 4 vCPUs (AMD EPYC).", "PBEsol+U single point with band energies, 2 runs (8 atoms, 675 k-points, spin-polarised): 8 s (bands at 6 k-points) and 13 s (bands at 89 k-points) on 4 vCPUs (AMD EPYC).", "PBEsol+U DFPT permittivity and Born charges with their ground state (8 atoms, 128 k-points, 128-point k-mesh for the field's response in a reduced basis, 576-point k-mesh for the sum of the electric susceptibility, spin-polarised): 2.1 min on 4 vCPUs (AMD EPYC).", "phono3py and FourPhonon, phonon Boltzmann transport with three-phonon scattering and randomly sampled four-phonon processes, after a fit of force constants to given forces (4 atoms, 3,249 three-phonon q-points): 2.0 min on 16 vCPUs (AMD EPYC).", "Together these used 5.0 vCPU-hours."]}}